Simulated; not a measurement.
{"material": "amorphous Al₂Sr₂O₅ on monolayer WS₂", "family": "amorphous insulators on monolayer channels", "design": {"channel": "WS2", "host": "Sr", "guest": "Al", "share": 0.5, "nitrogen": 0}, "what": "one cell of amorphous Al₂Sr₂O₅", "formula": "Al24Sr24O60", "method": "Quenched from the melt with the learned potential PET-MAD, which also gave the vibrations, and relaxed with its cell in r²SCAN (our DFT code). The gap with vibrations is from one snapshot, so its difference from the gap at rest is noisy. A gap is at Γ. It passes over one filled level for every 20 anions, and up to as many empty ones that are spread over fewer than ten atoms. Our DFT code is version 0.2.0, and VASP is version 6.6.1, in our patched build r10. PET-MAD gives forces in two ways, as the gradient of its energy and by a quicker direct prediction, which needn't agree with it. This cell was quenched with the gradient, and the glasses in the method's own check against measurements with the direct forces. The optical permittivity is from r²SCAN in VASP.", "check_against_measurements": {"summary": "This method failed its check, against 20 barriers for holes by photoemission on MoS₂ and WS₂ of one or more layers. A change of insulator was 1.31 eV off (root mean square), where 0.5 was allowed and predicting no change gives 1.28. The values were 1.0 eV off, and the worst, one each of TiO₂ and ZnO, 2.5 eV. Three changes of channel on silica were 0.95 eV off, against 0.57. Six conduction edges by internal photoemission were from 0.4 eV too low to 1.4 eV too high. These figures are from before hydrogen was tethered to the anions in the melt. The channel's gap, which the barrier for electrons subtracts, is unchecked, as are the density, the permittivity and the bonds.", "properties": {}}, "caveats": ["By our own rule, a cell is partly crystallised if its cations' strongest Bragg peak is over half a perfect crystal's. Glassy ones have 0.15 to 0.4 of it, and some lie between.", "The hybrid's gaps of these glasses can miss those of real films by about 2 eV either way. Silica's is 9.9 eV against a measured 8.9 (Afanas'ev and Stesmans, 2000)."], "quench_ps": 13.8, "partly_crystallised": false, "density_g_cm3": 3.743, "optical_permittivity_zz": 2.865, "gap_ev": {"r2scan": 3.777, "hse06": 4.78, "dielectric_dependent_pbe0": 6.43, "dielectric_dependent_pbe0_with_vibrations": 6.14}, "cations": {"Al": {"anions_around": 4.0, "median_bond_angstrom": 1.767}, "Sr": {"anions_around": 6.125, "median_bond_angstrom": 2.568}}, "largest_force_left_ev_angstrom": 0.05, "structure_from_learned_potential": {"lattice_angstrom": [[11.831, 0.0, 0.0], [0.0, 11.831, 0.0], [0.0, 0.0, 11.831]], "sites_fractional": [["Sr", 0.7058, 0.8709, 0.7062], ["Al", 0.7278, 0.3275, 0.4225], ["Sr", 0.1116, 0.5432, 0.1032], ["O", 0.2667, 0.5925, 0.8633], ["Al", 0.1403, 0.2422, 0.5312], ["O", 0.5808, 0.8355, 0.5377], ["Al", 0.422, 0.6658, 0.0488], ["Sr", 0.1976, 0.5823, 0.666], ["O", 0.2831, 0.9024, 0.1127], ["O", 0.3118, 0.4432, 0.359], ["O", 0.0651, 0.0133, 0.7857], ["Sr", 0.5764, 0.7709, 0.3225], ["O", 0.5699, 0.225, 0.0719], ["O", 0.3438, 0.2492, 0.1517], ["O", 0.0863, 0.1376, 0.4395], ["O", 0.0219, 0.672, 0.6367], ["Sr", 0.3754, 0.812, 0.535], ["Sr", 0.8014, 0.3798, 0.7017], ["Al", 0.2035, 0.7865, 0.0606], ["Sr", 0.9882, 0.219, 0.284], ["Al", 0.8567, 0.4878, 0.9405], ["Al", 0.3522, 0.9529, 0.2363], ["O", 0.0711, 0.5572, 0.321], ["O", 0.4752, 0.6202, 0.7394], ["Sr", 0.9558, 0.5482, 0.4901], ["O", 0.457, 0.0545, 0.4963], ["O", 0.4105, 0.7659, 0.9353], ["Al", 0.3367, 0.0805, 0.5813], ["Al", 0.3693, 0.5372, 0.4618], ["O", 0.2352, 0.978, 0.5477], ["O", 0.9202, 0.5456, 0.8184], ["O", 0.7679, 0.2414, 0.5397], ["O", 0.9533, 0.4199, 0.0414], ["O", 0.5704, 0.2177, 0.8062], ["O", 0.6595, 0.0526, 0.6075], ["Sr", 0.6327, 0.6002, 0.5667], ["O", 0.8057, 0.2903, 0.3023], ["Al", 0.865, 0.0444, 0.091], ["O", 0.1012, 0.3773, 0.4745], ["Al", 0.4396, 0.159, 0.081], ["Sr", 0.3818, 0.2056, 0.3538], ["O", 0.7882, 0.6829, 0.6623], ["O", 0.8566, 0.1506, 0.7325], ["Sr", 0.4938, 0.4411, 0.2463], ["O", 0.3924, 0.1078, 0.9478], ["Sr", 0.6688, 0.1401, 0.2342], ["Al", 0.0188, 0.9079, 0.8808], ["O", 0.0258, 0.2421, 0.874], ["O", 0.4961, 0.5915, 0.4052], ["O", 0.5819, 0.2942, 0.3874], ["O", 0.5999, 0.4291, 0.6827], ["Al", 0.6819, 0.6277, 0.1172], ["Sr", 0.5493, 0.2414, 0.6026], ["O", 0.1431, 0.8502, 0.9395], ["O", 0.0996, 0.2064, 0.0857], ["O", 0.7722, 0.4674, 0.4586], ["O", 0.3898, 0.3981, 0.8211], ["O", 0.8689, 0.1894, 0.0619], ["O", 0.2265, 0.3903, 0.998], ["O", 0.7911, 0.6048, 0.0125], ["Sr", 0.8625, 0.9123, 0.3742], ["Al", 0.3693, 0.6921, 0.8122], ["Sr", 0.296, 0.9351, 0.8459], ["O", 0.3771, 0.4639, 0.5911], ["Al", 0.211, 0.2995, 0.116], ["Al", 0.3266, 0.4765, 0.9308], ["Al", 0.1628, 0.4418, 0.3533], ["O", 0.3846, 0.841, 0.3236], ["O", 0.7295, 0.9927, 0.0754], ["O", 0.076, 0.888, 0.4037], ["O", 0.0943, 0.222, 0.6681], ["O", 0.2931, 0.7781, 0.7199], ["O", 0.6622, 0.9756, 0.3657], ["Al", 0.4886, 0.0999, 0.8269], ["Sr", 0.5493, 0.9101, 0.0305], ["Al", 0.159, 0.0093, 0.4196], ["Sr", 0.1895, 0.7337, 0.3189], ["O", 0.7741, 0.3732, 0.8978], ["O", 0.9248, 0.0288, 0.2248], ["O", 0.6556, 0.4884, 0.1516], ["Sr", 0.2408, 0.2461, 0.8223], ["O", 0.9514, 0.9686, 0.9972], ["O", 0.8747, 0.9837, 0.5627], ["O", 0.4585, 0.0457, 0.1822], ["O", 0.2889, 0.2136, 0.5357], ["O", 0.7613, 0.7044, 0.2201], ["Al", 0.4615, 0.4742, 0.7109], ["Al", 0.0031, 0.1508, 0.7611], ["Al", 0.7991, 0.106, 0.5996], ["Sr", 0.885, 0.7793, 0.0684], ["O", 0.5721, 0.9793, 0.8455], ["O", 0.5528, 0.7078, 0.1102], ["O", 0.9301, 0.8058, 0.8184], ["O", 0.2852, 0.6701, 0.1094], ["O", 0.3758, 0.0916, 0.7237], ["O", 0.4355, 0.52, 0.0219], ["Al", 0.9816, 0.2713, 0.0093], ["Al", 0.5908, 0.9807, 0.4951], ["O", 0.2671, 0.643, 0.4851], ["O", 0.0769, 0.7549, 0.1346], ["Al", 0.9131, 0.6739, 0.7413], ["Sr", 0.0491, 0.8808, 0.6155], ["Sr", 0.8365, 0.4733, 0.2269], ["Sr", 0.7307, 0.1534, 0.9074], ["Sr", 0.1113, 0.0075, 0.1327], ["Sr", 0.5809, 0.3861, 0.9437], ["O", 0.1418, 0.3662, 0.2276], ["O", 0.2468, 0.039, 0.3016]]}, "structure_after_r2scan": {"lattice_angstrom": [[11.713, 0.047, 0.028], [0.047, 11.728, -0.087], [0.028, -0.087, 11.984]], "sites_fractional": [["Sr", 0.6979, 0.8668, 0.7072], ["Al", 0.7276, 0.3251, 0.4234], ["Sr", 0.1077, 0.5446, 0.1076], ["O", 0.268, 0.5947, 0.864], ["Al", 0.1364, 0.244, 0.5322], ["O", 0.581, 0.833, 0.5352], ["Al", 0.4235, 0.666, 0.0496], ["Sr", 0.1989, 0.5841, 0.6693], ["O", 0.2866, 0.8999, 0.1126], ["O", 0.3107, 0.4395, 0.3632], ["O", 0.0672, 0.0125, 0.7849], ["Sr", 0.5779, 0.7703, 0.3227], ["O", 0.5742, 0.218, 0.0676], ["O", 0.3478, 0.2547, 0.1539], ["O", 0.0843, 0.1376, 0.4408], ["O", 0.0227, 0.6734, 0.6395], ["Sr", 0.3744, 0.8105, 0.5334], ["Sr", 0.8049, 0.3786, 0.7028], ["Al", 0.2049, 0.785, 0.058], ["Sr", 0.9912, 0.2176, 0.2848], ["Al", 0.857, 0.489, 0.9397], ["Al", 0.3522, 0.9529, 0.2355], ["O", 0.0688, 0.5591, 0.321], ["O", 0.4829, 0.6195, 0.7467], ["Sr", 0.9526, 0.5584, 0.49], ["O", 0.4575, 0.0554, 0.499], ["O", 0.4105, 0.7662, 0.9386], ["Al", 0.3352, 0.0824, 0.5825], ["Al", 0.3669, 0.5367, 0.4638], ["O", 0.2349, 0.9788, 0.5457], ["O", 0.9202, 0.5463, 0.8189], ["O", 0.7668, 0.2398, 0.5397], ["O", 0.9523, 0.4216, 0.041], ["O", 0.5721, 0.2172, 0.8064], ["O", 0.6605, 0.0489, 0.6082], ["Sr", 0.632, 0.5959, 0.5637], ["O", 0.8057, 0.2857, 0.3039], ["Al", 0.8656, 0.0455, 0.0901], ["O", 0.0967, 0.3782, 0.4729], ["Al", 0.44, 0.1599, 0.0811], ["Sr", 0.3793, 0.2076, 0.3563], ["O", 0.7893, 0.6789, 0.6594], ["O", 0.8554, 0.1489, 0.7306], ["Sr", 0.4929, 0.4402, 0.2476], ["O", 0.3891, 0.1123, 0.9481], ["Sr", 0.6679, 0.1373, 0.235], ["Al", 0.019, 0.9078, 0.8791], ["O", 0.0241, 0.2404, 0.8748], ["O", 0.4926, 0.5927, 0.4058], ["O", 0.5804, 0.2938, 0.3873], ["O", 0.6024, 0.4259, 0.6796], ["Al", 0.6828, 0.6267, 0.1179], ["Sr", 0.5506, 0.2386, 0.6042], ["O", 0.144, 0.8492, 0.9388], ["O", 0.1016, 0.2077, 0.0832], ["O", 0.7719, 0.4671, 0.4555], ["O", 0.3898, 0.3983, 0.8202], ["O", 0.8675, 0.1911, 0.0628], ["O", 0.2271, 0.3926, 0.9999], ["O", 0.7873, 0.6076, 0.0093], ["Sr", 0.8658, 0.9108, 0.3702], ["Al", 0.3731, 0.6928, 0.8149], ["Sr", 0.295, 0.9374, 0.8445], ["O", 0.3797, 0.4701, 0.5938], ["Al", 0.2128, 0.3015, 0.1159], ["Al", 0.3269, 0.4782, 0.9311], ["Al", 0.1603, 0.4424, 0.3543], ["O", 0.385, 0.8426, 0.3234], ["O", 0.732, 0.9862, 0.0764], ["O", 0.077, 0.8853, 0.4031], ["O", 0.0898, 0.226, 0.6681], ["O", 0.3, 0.7781, 0.7204], ["O", 0.6625, 0.9745, 0.3666], ["Al", 0.4865, 0.1021, 0.8277], ["Sr", 0.5478, 0.9109, 0.0298], ["Al", 0.1587, 0.0085, 0.4189], ["Sr", 0.1925, 0.7336, 0.3152], ["O", 0.776, 0.3724, 0.8965], ["O", 0.9266, 0.0276, 0.2211], ["O", 0.6559, 0.4875, 0.153], ["Sr", 0.2376, 0.2488, 0.8227], ["O", 0.9529, 0.9717, 0.9945], ["O", 0.8789, 0.9839, 0.5562], ["O", 0.4578, 0.0469, 0.1815], ["O", 0.2864, 0.2159, 0.5376], ["O", 0.7643, 0.7008, 0.2215], ["Al", 0.4646, 0.4744, 0.7131], ["Al", 0.0024, 0.1507, 0.7604], ["Al", 0.8001, 0.1039, 0.5982], ["Sr", 0.8821, 0.784, 0.0689], ["O", 0.5666, 0.9771, 0.845], ["O", 0.5536, 0.7095, 0.1119], ["O", 0.9266, 0.8075, 0.8182], ["O", 0.285, 0.6674, 0.1091], ["O", 0.3738, 0.0946, 0.7241], ["O", 0.4383, 0.5199, 0.0198], ["Al", 0.9811, 0.2715, 0.0094], ["Al", 0.5917, 0.9792, 0.4952], ["O", 0.2614, 0.6428, 0.4855], ["O", 0.0768, 0.7578, 0.1323], ["Al", 0.9124, 0.674, 0.7421], ["Sr", 0.0488, 0.8814, 0.6137], ["Sr", 0.8361, 0.4704, 0.2314], ["Sr", 0.7325, 0.1515, 0.9063], ["Sr", 0.1135, 0.0076, 0.1277], ["Sr", 0.5822, 0.3833, 0.9461], ["O", 0.1414, 0.3667, 0.2283], ["O", 0.2442, 0.0396, 0.3003]]}, "run_times": ["r²SCAN and HSE06 on the channel in our DFT code, 2 runs (3 to 12 atoms): 22 to 28 s each on 16 vCPUs (AMD EPYC, Intel Xeon).", "melt and quench of the film with PET-MAD, 16 runs (138 atoms): 808 to 5,448 s each on 4 vCPUs (AMD EPYC, Intel Xeon).", "relaxation of the sheet on the film with PET-MAD and D3, 16 runs (174 atoms): 375 to 2,332 s each on 4 vCPUs (AMD EPYC).", "r²SCAN+rVV10 relaxation of the stack in our DFT code, 16 runs (174 atoms): 80 to 173 s each on 16 vCPUs (AMD EPYC).", "melt, quench and vibrations of the glass with PET-MAD, on its energy's gradient, 6 runs (108 atoms): 2,146 to 4,028 s each on 4 vCPUs (AMD EPYC, Intel Xeon).", "r²SCAN relaxation of the glass in our DFT code, 6 runs (108 atoms): 80 to 471 s each on 16 vCPUs (AMD EPYC, Intel Xeon).", "levels of the glass in our DFT code, once with HSE06 and twice with dielectric-dependent PBE0, 6 runs (108 atoms): 180 to 767 s each on 16 vCPUs (AMD EPYC, Intel Xeon)."]}